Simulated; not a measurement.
{"formula": "YbAl2", "space_group": "Fd-3m", "property": "relaxed structure and ground state", "method": {"name": "PBE0", "program": "dft", "in_general": "The crystal is relaxed with density functional theory in a plane-wave PAW code, using PBE0, a hybrid functional with a quarter of exact exchange, with spin. DFT starts from a learned potential's guess (PET-MAD or PET-OMat) where that lies near the starting structure, and from the starting structure too where the guess goes far. A few collinear magnetic orders are tried wherever a moment survives, and the relaxation keeps the starting symmetry unless such an order lowers it. All this is at 0 K, for perfectly ordered crystals, without zero-point energy, spin–orbit coupling, a Hubbard U or long-range dispersion forces. Here r²SCAN relaxes each crystal first and searches its magnetic orders. PBE0 then relaxes it again on a coarser k-mesh, and its energy is corrected to the usual mesh by the change that r²SCAN shows between the two. In HSE06, where we tested it, that leaves an error of about 2 meV per atom in an insulator, and up to 20 in a metal. Where both functionals give a crystal no moments and a gap of over 0.15 eV, and r²SCAN shows that the coarser mesh displaces its structure, that is corrected in the same way."}, "notes": ["Yb's 4f electrons are in the valence. Functionals often place such levels poorly, and we haven't tested PBE0 on them.", "PBE0 began from r²SCAN's result, and ran on a coarser k-mesh. Its energy is corrected to the usual mesh by the change that r²SCAN shows between the two, which in a metal leaves it uncertain by 5 to 20 meV per atom."], "structure": {"origin_choice": 2, "cell": {"a": 7.964}, "sites": [["Yb", "8a", 0.125, 0.125, 0.125], ["Al", "16d", 0.5, 0.5, 0.5]], "relaxed_in": "PBE0", "starting_structure": "a calculated one from the Materials Project", "before_relaxation": {"space_group": "Fd-3m", "origin_choice": 2, "cell": {"a": 7.973}, "sites": [["Yb", "8a", 0.125, 0.125, 0.125], ["Al", "16d", 0.5, 0.5, 0.5]]}}, "values": {"volume_Å3_per_atom": 21.05, "density_g_per_cm3": 5.97, "formation_energy_eV_per_atom": -0.378, "band_gap_eV": 0.0, "magnetic_order": "none"}, "notes_on_the_results": {"notes": ["Relaxed YbAl₂: space group Fd-3m, 6 atoms in the primitive cell, 21.05 Å³ per atom, 5.97 g/cm³", "Neighbours: Yb has 12 Al at 3.30 Å and 4 Yb at 3.45 Å. Al has 6 Al at 2.82 Å and 6 Yb at 3.30 Å [icosahedron].", "Formation energy: −0.378 eV per atom, from fcc Yb (space group Fm-3m) and fcc Al (space group Fm-3m).", "Magnetism: no moments. No lower state with moments came from a search in r²SCAN.", "r²SCAN had relaxed the crystal to 19.97 Å³ per atom.", "Band gap (PBE0): none, so it is a metal."]}, "run_times": {"this_calculation": ["r²SCAN single point, 11 runs (6 atoms): from 3 s (7×7×7 k-mesh, light settings) to 17 s (4×4×4 k-mesh, spin-polarised) on 4 vCPUs (AMD EPYC), summing to 83 s.", "r²SCAN single point, 3 runs (12 atoms, spin-polarised, light settings): from 12 s (256 k-points) to 22 s (216 k-points) on 16 vCPUs (AMD EPYC), summing to 48 s.", "r²SCAN relaxation (6 atoms, 7×7×7 k-mesh, 5 steps): 16 s on 4 vCPUs (AMD EPYC).", "PBE0 relaxation (6 atoms, 5×5×5 k-mesh, 4 steps): 2.0 min on 16 vCPUs (Intel Xeon).", "Together these used 52 vCPU-minutes."]}}